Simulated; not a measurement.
{"title": "Cl* + H* → HCl(g), at neighbouring atoms of two dimers in one row (Ge–Cl and Ge–H) on Ge(001)-2×1, strained by −1.5% in its plane", "sort": "recombinative desorption", "process": "epitaxy on Ge from the vapour, or its doping, pretreatment or contamination", "equation": "Cl* + H* → HCl(g)", "surface": "Ge(001)-2×1, strained by −1.5% in its plane: rows of dimers, eight to a cell. It is clean but for the reacting site. The site is neighbouring atoms of two dimers in one row (Ge and Ge), of which the first bears Cl and the second H. In the equation, * marks a group on the surface.", "series": [{"series": "recombinative desorption, as the strain changes (reaction: Cl* + H* → HCl(g); crystal: Ge; face: (001)-2×1; cover of the other sites: none; at neighbouring atoms of two dimers in one row (Ge–Cl and Ge–H))", "what_changes": "the strain", "here": "strained by −1.5% in its plane"}, {"series": "recombinative desorption, as the crystal changes (reaction: Cl* + H* → HCl(g); face: (001)-2×1; cover of the other sites: none; site: neighbouring atoms of two dimers in one row; strain: strained by −1.5% in its plane)", "what_changes": "the crystal", "here": "Ge, at neighbouring atoms of two dimers in one row (Ge–Cl and Ge–H)"}, {"series": "recombinative desorption, as the reaction changes (crystal: Ge; face: (001)-2×1; cover of the other sites: none; site: neighbouring atoms of two dimers in one row; strain: strained by −1.5% in its plane)", "what_changes": "the reaction", "here": "Cl* + H* → HCl(g), at neighbouring atoms of two dimers in one row (Ge–Cl and Ge–H)"}, {"series": "recombinative desorption, as the site changes (reaction: Cl* + H* → HCl(g); crystal: Ge; face: (001)-2×1; cover of the other sites: none; strain: strained by −1.5% in its plane)", "what_changes": "the site", "here": "at neighbouring atoms of two dimers in one row (Ge–Cl and Ge–H)"}, {"series": "recombinative desorption, as the cover of the other sites changes (reaction: Cl* + H* → HCl(g); crystal: Ge; face: (001)-2×1; strain: strained by −1.5% in its plane; at neighbouring atoms of two dimers in one row (Ge–Cl and Ge–H))", "what_changes": "the cover of the other sites", "here": "none"}], "method": {"slab": "The slab has 7 atomic layers, and was built, before its strain, at the bulk's r²SCAN+rVV10 lattice constants. Its lowest two layers are held, as is the underside's ending of H. The top's reconstruction and cover were chosen, and weren't tested against others. For this record DFT relaxed all but the 64 held atoms of the slab's 146 (Ge₁₁₂H₃₃Cl), in a periodic cell of 15.76 by 15.76 Å at 90° (2.48 nm²) that is 25 Å high.", "dft": "Plane-wave PAW DFT in our DFT code, with a cutoff of 510 eV (around which the plane waves fade out), the single k-point (0.25, 0.25), Gaussian smearing of 0.02 eV and a dipole correction. Each gas is one molecule in a box, at the same cutoff. Structures were converged on r²SCAN+rVV10's own forces, to 0.03 eV/Å unless a doubt says otherwise, by our optimiser, in which a learned potential only chooses the next point. Each energy is then a single point with a search for lower electronic states, magnetic ones included. The values in HSE06-D3(BJ), rev-vdW-DF2 and RPBE are such single points on r²SCAN+rVV10's structures, and not those methods' own minima or saddles. RPBE has no dispersion term, so can put a state that dispersion binds, as it does a large adsorbed molecule, far too high.", "search": "Paths were searched with the potential PET-MAD (PET-MAD-S 1.6, learned from r²SCAN without spin), with D3(BJ) added. From 1 choice of reacting atoms it relaxed 95 poses with the bonds half made, tried to climb from 1 of them to saddles, and drove the bonds from 10 other starts, and found 11 paths, repeats included. One of the lowest paths was then tried in DFT. Each saddle has a negative curvature in DFT, and was followed down on both sides. A lower path, or another reaction altogether, may exist.", "zero_point_terms": "They are harmonic, from the vibrations of 9 atoms at and around the reacting bonds, with all the others held. Each is for r²SCAN+rVV10's own states, and needn't suit a method whose value is between others."}, "known_errors": ["This sort of step missed our check against measurements. Against 6 measured barriers to the desorption of H₂ from Si, Ge and diamond, and of HCl and HBr from Ge, with zero-point terms added and the lowest of our mechanisms for each, r²SCAN+rVV10 was off by 0.33 eV on average (15% of their mean size), and too high in 4. On the same structures the error was 0.34 eV (15%) in HSE06-D3(BJ), 0.43 eV (19%) in rev-vdW-DF2, 0.49 eV (21%) in RPBE. Of 8 differences over 0.3 eV between those cases, r²SCAN+rVV10 had the right sign in 8, and was off by 0.63 eV (39%) on average. Most of the references rest on desorption peaks with an assumed prefactor, and are uncertain by about 15%. The largest misses, on diamond, are each for one mechanism. ", "In 94 random steps of this kind, a second search with two to four times the tries found a path more than 0.1 eV lower, or one with no barrier, in 6, where barriers averaged 1.0 eV. Six slower ones hadn't ended, and neither search can find a mechanism that wasn't among its routes.", "On our structures, mostly of non-metals, VASP's single points repeated 133 of r²SCAN+rVV10's barriers to 0.008 eV on average (1% of their mean size), and 159 reaction energies to 0.012 eV (1%). A finer k-mesh moved such values by under 0.01 eV on average (under 1%), and by 0.17 eV at most.", "Energies are electronic ones, extrapolated to no smearing, with no zero-point, thermal or entropy terms and no spin–orbit coupling. They hold for this slab and coverage, and the slab's size wasn't varied for this case."], "reacting_bonds": {"site_and_mechanism": "the two groups join and leave", "bonds_to_form": ["Cl146–H145"], "bonds_to_break": ["Ge15–H145"], "bonds_free_to_break_or_stay": ["Ge11–Cl146"]}, "outcome": "One saddle was found on the path. The path's largest rise is from the surface before the step to the products apart.", "values": [{"quantity": "barrier", "definition": "The energy of the saddle less that of the surface before the step.", "eV": {"r²SCAN+rVV10": 1.34, "HSE06-D3(BJ)": 1.33, "rev-vdW-DF2": 1.11, "RPBE": 1.13}, "agreement": "The slab's 3 methods with dispersion span 0.23 eV, or 17% of r²SCAN+rVV10's value.", "zero_point_term_to_add_eV": {"r²SCAN+rVV10": -0.06}}, {"quantity": "reverse barrier", "definition": "The energy of the saddle less that of the path's end.", "eV": {"r²SCAN+rVV10": 0.0, "HSE06-D3(BJ)": 0.04, "rev-vdW-DF2": 0.02, "RPBE": 0.04}, "agreement": "The slab's 3 methods with dispersion span 0.04 eV.", "zero_point_term_to_add_eV": {"r²SCAN+rVV10": -0.03}}, {"quantity": "largest rise", "definition": "Each method's own largest rise from one state to a later one, between the reactants and the products, among the states that it calculated. In r²SCAN+rVV10 it's from the surface before the step to the products apart.", "eV": {"r²SCAN+rVV10": 1.75, "HSE06-D3(BJ)": 1.69, "rev-vdW-DF2": 1.42, "RPBE": 1.13}, "agreement": "The slab's 3 methods with dispersion span 0.33 eV, or 19% of r²SCAN+rVV10's value.", "zero_point_term_to_add_eV": {"r²SCAN+rVV10": -0.05}}, {"quantity": "reaction energy", "definition": "The energy of the products apart less that of the surface before the step. It's negative where the step releases energy. The surface after is the lowest of 3 relaxed forms.", "eV": {"r²SCAN+rVV10": 1.75, "HSE06-D3(BJ)": 1.69, "rev-vdW-DF2": 1.42, "RPBE": 1.08}, "agreement": "The slab's 3 methods with dispersion agree on the sign, and span 0.33 eV, or 19% of r²SCAN+rVV10's value. RPBE, without dispersion, has the same sign as r²SCAN+rVV10.", "zero_point_term_to_add_eV": {"r²SCAN+rVV10": -0.05}}, {"quantity": "reaction energy before anything leaves", "definition": "The energy of the path's end less that of the surface before the step.", "eV": {"r²SCAN+rVV10": 1.34, "HSE06-D3(BJ)": 1.29, "rev-vdW-DF2": 1.08, "RPBE": 1.09}, "agreement": "The slab's 3 methods with dispersion agree on the sign, and span 0.26 eV, or 19% of r²SCAN+rVV10's value. RPBE, without dispersion, has the same sign as r²SCAN+rVV10.", "zero_point_term_to_add_eV": {"r²SCAN+rVV10": -0.03}}, {"quantity": "desorption energy of what leaves", "definition": "The energy of the products apart less that of the path's end. It includes the surface's relaxation afterwards, and no barrier to it was searched for.", "eV": {"r²SCAN+rVV10": 0.41, "HSE06-D3(BJ)": 0.4, "rev-vdW-DF2": 0.34, "RPBE": 0.0}, "agreement": "The slab's 3 methods with dispersion agree on the sign, and span 0.07 eV, or 17% of r²SCAN+rVV10's value.", "zero_point_term_to_add_eV": {"r²SCAN+rVV10": -0.02}}], "rate_constants": {"about": "log₁₀ of rates in s⁻¹ over one saddle at one site, by harmonic transition-state theory. Each takes its method's energies, and r²SCAN+rVV10's quantum vibrations of the atoms that the zero-point terms cover, with those under 50 cm⁻¹ raised to that. The spread is that of the methods with dispersion. It isn't the whole error, since tunnelling, other paths, anharmonic motion and the other atoms' entropy are left out. None is given where a barrier is too low for the theory, or from a molecule that the method binds by under 3kT. They haven't been checked against measurements, and aren't rates of growth or etching.", "tables": [{"of": "From the surface before the step over the saddle. The products lie above this saddle, so the whole step can be far slower.", "rates": [{"celsius": 300, "log10_per_second": {"r²SCAN+rVV10": 1.4, "HSE06-D3(BJ)": 1.6, "rev-vdW-DF2": 3.5, "RPBE": 3.3}, "spread_in_decades": 2.1}, {"celsius": 400, "log10_per_second": {"r²SCAN+rVV10": 3.1, "HSE06-D3(BJ)": 3.2, "rev-vdW-DF2": 4.9, "RPBE": 4.7}, "spread_in_decades": 1.8}, {"celsius": 500, "log10_per_second": {"r²SCAN+rVV10": 4.4, "HSE06-D3(BJ)": 4.5, "rev-vdW-DF2": 5.9, "RPBE": 5.8}, "spread_in_decades": 1.5}]}]}, "states": {"about": "All of these are r²SCAN+rVV10's, unless a key names another method. An atom's number is its place in the cell, and a bonded neighbour is any atom within about 1.3 times the sum of the covalent radii, which at a saddle can be a mere contact. Energies count from the surface before the step, with any arriving gas far away. An imaginary wavenumber is from DFT's curvature along a direction that the optimiser's model gave, so its size is a lower limit. Stiff vibrations are the harmonic ones above 1300 cm⁻¹, of the atoms around the reacting bonds alone. Bader's charges are left out where their basins were doubtful, and on a slab with covalent bonds between like atoms, where their signs can mislead. Löwdin's are on another scale, and are too positive by the electrons that their orbitals miss, as their mean shows. A slab's gap and edges are those of the whole thin slab at its k-points, surface states and underside included, so they aren't the material's own. Those points omit Γ, so they can overstate even the slab's gap, and serve only to compare states. Where a molecule has no bound empty level, its LUMO is a state of its box. The dipole is the whole cell's, and is positive where its positive end is on top.", "in_order": [{"state": "the surface before the step", "is": "a minimum", "energy_eV": 0.0, "lengths_Å": {"Cl146–H145": 4.02, "Ge15–H145": 1.53, "Ge11–Cl146": 2.21}, "stiff_vibrations_per_cm": [2074], "bonded_neighbours_Å": {"Ge11": "Cl146 2.21, Ge27 2.45, Ge23 2.45, Ge12 2.58", "Ge15": "H145 1.53, Ge31 2.43, Ge27 2.43, Ge16 2.49", "H145": "Ge15 1.53", "Cl146": "Ge11 2.21"}, "loewdin_charges_e": {"Ge11": 0.29, "Ge15": 0.11, "H145": 0.0, "Cl146": -0.29, "mean of all atoms": 0.03}, "gap_eV": {"r²SCAN+rVV10": 0.78, "HSE06-D3(BJ)": 1.13}, "band_edges_from_the_vacuum_eV": {"r²SCAN+rVV10": {"highest_filled": -5.27, "lowest_empty": -4.49}, "HSE06-D3(BJ)": {"highest_filled": -5.38, "lowest_empty": -4.25}}, "dipole_e_Å": -0.3}, {"state": "the path's start", "is": "a minimum", "energy_eV": 0.0, "lengths_Å": {"Cl146–H145": 4.02, "Ge15–H145": 1.53, "Ge11–Cl146": 2.21}}, {"state": "the saddle", "is": "a saddle", "energy_eV": 1.34, "lengths_Å": {"Cl146–H145": 1.44, "Ge15–H145": 2.04, "Ge11–Cl146": 2.6}, "angles_deg": {"Ge15–H145–Cl146": 160, "Ge11–Cl146–H145": 89}, "imaginary_wavenumber_per_cm": 92, "bonded_neighbours_Å": {"Ge11": "Ge27 2.44, Ge23 2.47, Ge12 2.56, Cl146 2.60", "Ge15": "Ge27 2.48, Ge31 2.49, Ge16 2.50", "H145": "Cl146 1.44", "Cl146": "H145 1.44, Ge11 2.60"}, "loewdin_charges_e": {"Ge11": 0.22, "Ge15": -0.14, "H145": 0.18, "Cl146": -0.11, "mean of all atoms": 0.03}, "gap_eV": {"r²SCAN+rVV10": 0.82, "HSE06-D3(BJ)": 1.18}, "dipole_e_Å": -0.1}, {"state": "the path's end", "is": "a minimum", "energy_eV": 1.34, "lengths_Å": {"Cl146–H145": 1.36, "Ge15–H145": 2.25, "Ge11–Cl146": 2.71}, "stiff_vibrations_per_cm": [1863], "bonded_neighbours_Å": {"Ge11": "Ge27 2.44, Ge23 2.45, Ge12 2.55, Cl146 2.71", "Ge15": "Ge27 2.50, Ge31 2.50, Ge16 2.51", "H145": "Cl146 1.36", "Cl146": "H145 1.36, Ge11 2.71"}, "loewdin_charges_e": {"Ge11": 0.21, "Ge15": -0.16, "H145": 0.21, "Cl146": -0.09, "mean of all atoms": 0.03}, "gap_eV": {"r²SCAN+rVV10": 0.81, "HSE06-D3(BJ)": 1.18}, "dipole_e_Å": -0.07}, {"state": "the surface after the step", "is": "a minimum", "bonded_neighbours_Å": {"Ge11": "Ge23 2.51, Ge27 2.51, Ge12 2.53", "Ge15": "Ge31 2.43, Ge27 2.43, Ge16 2.52"}, "loewdin_charges_e": {"Ge11": -0.09, "Ge15": 0.21, "mean of all atoms": 0.03}, "gap_eV": {"r²SCAN+rVV10": 0.79, "HSE06-D3(BJ)": 1.16}, "band_edges_from_the_vacuum_eV": {"r²SCAN+rVV10": {"highest_filled": -5.12, "lowest_empty": -4.32}, "HSE06-D3(BJ)": {"highest_filled": -5.21, "lowest_empty": -4.06}}, "dipole_e_Å": -0.1}, {"state": "the leaving gas", "is": "a molecule of HCl", "lengths_Å": {"Cl146–H145": 1.28}, "stiff_vibrations_per_cm": [2974], "bonded_neighbours_Å": {"H145": "Cl146 1.28", "Cl146": "H145 1.28"}, "loewdin_charges_e": {"H145": 0.28, "Cl146": -0.19, "mean of all atoms": 0.05}, "homo_lumo_gap_eV": {"r²SCAN+rVV10": 7.77, "HSE06-D3(BJ)": 8.29}}]}, "structures": {"about": "Positions in Å of the reacting groups and the atoms that hold them, with the vacuum along +z. The slab is periodic in its plane, so two bonded atoms may be printed a cell apart. The minima and saddles are r²SCAN+rVV10's.", "the path's start": "Ge11 8.71 7.84 15.42; Ge12 11.24 7.87 15.91; Ge15 8.58 11.81 15.39; Ge16 11.04 11.80 14.99; Ge23 7.99 5.83 14.22; Ge27 7.94 9.80 14.17; Ge31 7.93 13.80 14.14; H145 8.23 11.85 16.88; Cl146 7.66 7.90 17.36", "the saddle": "Ge11 8.80 7.94 15.17; Ge12 11.25 7.90 15.89; Ge15 8.49 11.72 15.70; Ge16 10.88 11.80 14.99; Ge23 7.95 5.81 14.28; Ge27 8.02 9.95 14.02; Ge31 7.92 13.67 14.25; H145 7.99 10.17 16.94; Cl146 7.78 8.82 17.40", "the path's end": "Ge11 8.81 7.92 15.13; Ge12 11.25 7.90 15.88; Ge15 8.48 11.74 15.75; Ge16 10.87 11.80 15.00; Ge23 7.95 5.79 14.25; Ge27 8.00 9.96 14.07; Ge31 7.93 13.66 14.24; H145 7.92 10.00 17.05; Cl146 7.71 8.72 17.47"}, "run_times": ["relaxations with the learned potential PET-MAD and D3(BJ) (146 atoms): 31 s on 8 vCPUs (AMD EPYC).", "r²SCAN+rVV10 relaxation in our DFT code, with the learned potential PET-MAD choosing the steps, 9 runs (144 to 148 atoms): 107 to 829 s each on 16 vCPUs (AMD EPYC, AMD EPYC 9755, Intel Xeon, Intel Xeon 6975P-C).", "r²SCAN+rVV10 single point in our DFT code, with a search for lower electronic states, 11 runs (144 to 146 atoms): 270 to 4,613 s each on 16 vCPUs (AMD EPYC, Intel Xeon).", "search for the step's paths with the learned potential PET-MAD and D3(BJ) (146 atoms): 681 s on 16 vCPUs (Intel Xeon).", "r²SCAN+rVV10 search for saddles and their ends in our DFT code, with the learned potential PET-MAD choosing the steps (146 atoms): 2,182 s on 16 vCPUs (AMD EPYC).", "r²SCAN+rVV10 relaxation of a molecule in our DFT code, with the learned potential PET-MAD choosing the steps (2 atoms): 44 s on 8 vCPUs (Intel Xeon).", "r²SCAN+rVV10 single point of a molecule in our DFT code, with a search for lower electronic states (2 atoms): 40 s on 8 vCPUs (AMD EPYC 9755).", "rev-vdW-DF2 single point of a molecule in our DFT code, with a search for lower electronic states (2 atoms): 19 s on 8 vCPUs (AMD EPYC 9755).", "RPBE single point of a molecule in our DFT code, with a search for lower electronic states (2 atoms): 8 s on 8 vCPUs (AMD EPYC 9755).", "HSE06-D3(BJ) single point of a molecule in our DFT code, with a search for lower electronic states (2 atoms): 21 s on 8 vCPUs (AMD EPYC 9755).", "rev-vdW-DF2 single point in our DFT code, with a search for lower electronic states (146 atoms): 299 s on 16 vCPUs (AMD EPYC).", "RPBE single point in our DFT code, with a search for lower electronic states (146 atoms): 220 s on 16 vCPUs (AMD EPYC).", "a run of our DFT code that needed more memory, 2 runs (144 to 146 atoms): 898 to 989 s each on 16 vCPUs (AMD EPYC, Intel Xeon).", "HSE06-D3(BJ) single point in our DFT code, with a search for lower electronic states (146 atoms): 1,291 s on 32 vCPUs (AMD EPYC).", "rev-vdW-DF2 single points on 3 structures in our DFT code, with a search for lower electronic states (146 atoms): 625 s on 16 vCPUs (Intel Xeon).", "RPBE single points on 3 structures in our DFT code, with a search for lower electronic states (146 atoms): 562 s on 16 vCPUs (AMD EPYC).", "HSE06-D3(BJ) single points on 3 structures in our DFT code, with a search for lower electronic states (146 atoms): 2,184 s on 32 vCPUs (Intel Xeon).", "r²SCAN+rVV10 force constants by finite differences in our DFT code, 4 runs (144 to 146 atoms): 1,197 to 2,704 s each on 16 vCPUs (AMD EPYC, AMD EPYC 9755, Intel Xeon).", "r²SCAN+rVV10 force constants by finite differences in our DFT code (2 atoms): 45 s on 8 vCPUs (AMD EPYC 9755)."]}